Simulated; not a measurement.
{"series": "recombinative desorption, as a guest atom changes (reaction: Cl* + H* → HCl(g); crystal: Si; face: (001)-2×1; cover of the other sites: H; at the two atoms of one dimer (Si–Cl and Si–H))", "what_changes": "a guest atom", "about": "These values are gathered from the members' own records, and the series may have further members that aren't given here. A pair of members is compared in the methods that have both. The methods disagree on it if two put it in opposite orders, each by more than any stated margin, and it's otherwise too close to tell if one is within that margin. Signs are counted likewise. A percentage is null where the mean size is within the margin. Agreement between methods doesn't show that they're right.", "quantities": [{"quantity": "the barrier from the lowest earlier minimum on the surface to the saddle, in eV", "methods_and_checks": [{"for": ["none", "with one C atom in the nearest like top site that isn't bonded to the site", "with one C atom just under the site", "with one Ge atom in the nearest like top site that isn't bonded to the site", "with one Ge atom just under the site"], "about": "Plane-wave PAW DFT on slabs in the DFT code, with no zero-point terms. A learned potential proposed the structures, r²SCAN+rVV10 converged them, and any other method is a single point on those. This sort of step missed our check against measurements. Against 6 measured barriers to the desorption of H₂ from Si, Ge and diamond, and of HCl and HBr from Ge, with zero-point terms added and the lowest of our mechanisms for each, r²SCAN+rVV10 was off by 0.33 eV on average (15% of their mean size), and too high in 4. On the same structures the error was 0.34 eV (15%) in HSE06-D3(BJ), 0.43 eV (19%) in rev-vdW-DF2, 0.49 eV (21%) in RPBE. Of 8 differences over 0.3 eV between those cases, r²SCAN+rVV10 had the right sign in 8, and was off by 0.63 eV (39%) on average. Most of the references rest on desorption peaks with an assumed prefactor, and are uncertain by about 15%. The largest misses, on diamond, are each for one mechanism. RPBE has no dispersion term, so can put a state that dispersion binds, as it does a large adsorbed molecule, far too high. The methods' agreement is therefore also counted without it. A value “on a cluster” is a hybrid's on the slab, corrected to the named method on a cluster that is cut from it, and so isn't independent of that hybrid's."}, {"for": ["with one As atom in the nearest like top site that isn't bonded to the site", "with one As atom just under the site", "with one Ga atom in the nearest like top site that isn't bonded to the site", "with one Ga atom just under the site", "with one P atom in the nearest like top site that isn't bonded to the site", "with one P atom just under the site", "with one Sb atom in the nearest like top site that isn't bonded to the site", "with one Sb atom just under the site", "with one Sn atom in the nearest like top site that isn't bonded to the site", "with one Sn atom just under the site"], "about": "Plane-wave PAW DFT on slabs in the DFT code, with no zero-point terms. A learned potential proposed the structures, r²SCAN+rVV10 converged them, and any other method is a single point on those. This sort of step missed our check against measurements. Against 6 measured barriers to the desorption of H₂ from Si, Ge and diamond, and of HCl and HBr from Ge, with zero-point terms added and the lowest of our mechanisms for each, r²SCAN+rVV10 was off by 0.33 eV on average (15% of their mean size), and too high in 4. On the same structures the error was 0.34 eV (15%) in HSE06-D3(BJ), 0.43 eV (19%) in rev-vdW-DF2, 0.49 eV (21%) in RPBE. Of 8 differences over 0.3 eV between those cases, r²SCAN+rVV10 had the right sign in 8, and was off by 0.63 eV (39%) on average. Most of the references rest on desorption peaks with an assumed prefactor, and are uncertain by about 15%. The largest misses, on diamond, are each for one mechanism. RPBE has no dispersion term, so can put a state that dispersion binds, as it does a large adsorbed molecule, far too high. The methods' agreement is therefore also counted without it."}], "members": [{"member": "none", "note": "The path rises with no saddle."}, {"member": "with one As atom in the nearest like top site that isn't bonded to the site", "note": "Its own record lists a doubt. Its saddle is very loose, or another motion's.", "r²SCAN+rVV10": 2.81, "HSE06-D3(BJ)": 2.71, "rev-vdW-DF2": 2.56, "RPBE": 2.52}, {"member": "with one As atom just under the site", "note": "Its own record lists a doubt. The program warned of one of its states in HSE06-D3(BJ).", "r²SCAN+rVV10": 2.08, "HSE06-D3(BJ)": 2.11, "rev-vdW-DF2": 1.96, "RPBE": 1.93}, {"member": "with one C atom in the nearest like top site that isn't bonded to the site", "note": "Its own record lists a doubt. Its saddle is very loose, or another motion's.", "r²SCAN+rVV10": 2.78, "CCSD(T) on a cluster": 2.78, "HSE06-D3(BJ)": 2.68, "rev-vdW-DF2": 2.53, "RPBE": 2.46, "ωB97M-V on a cluster": 2.84}, {"member": "with one C atom just under the site", "note": "The path rises with no saddle."}, {"member": "with one Ga atom in the nearest like top site that isn't bonded to the site", "note": "Its own record lists a doubt. Its saddle is very loose, or another motion's.", "r²SCAN+rVV10": 2.81, "HSE06-D3(BJ)": 2.71, "rev-vdW-DF2": 2.55, "RPBE": 2.51}, {"member": "with one Ga atom just under the site", "r²SCAN+rVV10": 2.23, "HSE06-D3(BJ)": 2.09, "rev-vdW-DF2": 2.15, "RPBE": 2.19}, {"member": "with one Ge atom in the nearest like top site that isn't bonded to the site", "note": "The path rises with no saddle."}, {"member": "with one Ge atom just under the site", "note": "The path rises with no saddle."}, {"member": "with one P atom in the nearest like top site that isn't bonded to the site", "note": "The path rises with no saddle."}, {"member": "with one P atom just under the site", "note": "The program warned of one of its states in HSE06-D3(BJ).", "r²SCAN+rVV10": 2.08, "HSE06-D3(BJ)": 2.16, "rev-vdW-DF2": 1.94, "RPBE": 1.85}, {"member": "with one Sb atom in the nearest like top site that isn't bonded to the site", "note": "Its own record lists a doubt. Its saddle is very loose, or another motion's.", "r²SCAN+rVV10": 2.81, "HSE06-D3(BJ)": 2.72, "rev-vdW-DF2": 2.57, "RPBE": 2.53}, {"member": "with one Sb atom just under the site", "r²SCAN+rVV10": 2.02, "HSE06-D3(BJ)": 2.0, "rev-vdW-DF2": 1.92, "RPBE": 1.93}, {"member": "with one Sn atom in the nearest like top site that isn't bonded to the site", "note": "The path rises with no saddle."}, {"member": "with one Sn atom just under the site", "note": "The path rises with no saddle."}], "agreement": {"margin": 0.03, "all methods but RPBE and CCSD(T) on a cluster and ωB97M-V on a cluster": {"on_each_member's_sign": {"agree": 8, "disagree": 0}, "on_each_pair's_order": {"agree": 18, "disagree": 1, "too_close_to_tell": 9}}, "all methods": {"on_each_member's_sign": {"agree": 8, "disagree": 0}, "on_each_pair's_order": {"agree": 17, "disagree": 3, "too_close_to_tell": 8}}, "HSE06-D3(BJ) against r²SCAN+rVV10": {"on_each_member's_sign": {"agree": 8, "disagree": 0}, "on_each_pair's_order": {"agree": 19, "disagree": 1, "too_close_to_tell": 8}, "mean_difference": -0.055, "mean_absolute_difference_as_percent_of_the_mean_size": 3.4, "mean_absolute_difference_in_changes_between_members_as_percent_of_their_mean_size": 20.5}, "rev-vdW-DF2 against r²SCAN+rVV10": {"on_each_member's_sign": {"agree": 8, "disagree": 0}, "on_each_pair's_order": {"agree": 20, "disagree": 0, "too_close_to_tell": 8}, "mean_difference": -0.18, "mean_absolute_difference_as_percent_of_the_mean_size": 7.3, "mean_absolute_difference_in_changes_between_members_as_percent_of_their_mean_size": 21.0}, "RPBE against r²SCAN+rVV10": {"on_each_member's_sign": {"agree": 8, "disagree": 0}, "on_each_pair's_order": {"agree": 19, "disagree": 1, "too_close_to_tell": 8}, "mean_difference": -0.213, "mean_absolute_difference_as_percent_of_the_mean_size": 8.7, "mean_absolute_difference_in_changes_between_members_as_percent_of_their_mean_size": 29.2}}}, {"quantity": "the largest rise on the whole way from the reactants to the products, any desorption included, in eV", "methods_and_checks": [{"for": ["none", "with one C atom in the nearest like top site that isn't bonded to the site", "with one C atom just under the site", "with one Ge atom in the nearest like top site that isn't bonded to the site", "with one Ge atom just under the site"], "about": "Plane-wave PAW DFT on slabs in the DFT code, with no zero-point terms. A learned potential proposed the structures, r²SCAN+rVV10 converged them, and any other method is a single point on those. This sort of step missed our check against measurements. Against 6 measured barriers to the desorption of H₂ from Si, Ge and diamond, and of HCl and HBr from Ge, with zero-point terms added and the lowest of our mechanisms for each, r²SCAN+rVV10 was off by 0.33 eV on average (15% of their mean size), and too high in 4. On the same structures the error was 0.34 eV (15%) in HSE06-D3(BJ), 0.43 eV (19%) in rev-vdW-DF2, 0.49 eV (21%) in RPBE. Of 8 differences over 0.3 eV between those cases, r²SCAN+rVV10 had the right sign in 8, and was off by 0.63 eV (39%) on average. Most of the references rest on desorption peaks with an assumed prefactor, and are uncertain by about 15%. The largest misses, on diamond, are each for one mechanism. RPBE has no dispersion term, so can put a state that dispersion binds, as it does a large adsorbed molecule, far too high. The methods' agreement is therefore also counted without it. A value “on a cluster” is a hybrid's on the slab, corrected to the named method on a cluster that is cut from it, and so isn't independent of that hybrid's."}, {"for": ["with one As atom in the nearest like top site that isn't bonded to the site", "with one As atom just under the site", "with one Ga atom in the nearest like top site that isn't bonded to the site", "with one Ga atom just under the site", "with one P atom in the nearest like top site that isn't bonded to the site", "with one P atom just under the site", "with one Sb atom in the nearest like top site that isn't bonded to the site", "with one Sb atom just under the site", "with one Sn atom in the nearest like top site that isn't bonded to the site", "with one Sn atom just under the site"], "about": "Plane-wave PAW DFT on slabs in the DFT code, with no zero-point terms. A learned potential proposed the structures, r²SCAN+rVV10 converged them, and any other method is a single point on those. This sort of step missed our check against measurements. Against 6 measured barriers to the desorption of H₂ from Si, Ge and diamond, and of HCl and HBr from Ge, with zero-point terms added and the lowest of our mechanisms for each, r²SCAN+rVV10 was off by 0.33 eV on average (15% of their mean size), and too high in 4. On the same structures the error was 0.34 eV (15%) in HSE06-D3(BJ), 0.43 eV (19%) in rev-vdW-DF2, 0.49 eV (21%) in RPBE. Of 8 differences over 0.3 eV between those cases, r²SCAN+rVV10 had the right sign in 8, and was off by 0.63 eV (39%) on average. Most of the references rest on desorption peaks with an assumed prefactor, and are uncertain by about 15%. The largest misses, on diamond, are each for one mechanism. RPBE has no dispersion term, so can put a state that dispersion binds, as it does a large adsorbed molecule, far too high. The methods' agreement is therefore also counted without it."}], "members": [{"member": "none", "note": "No saddle was found.", "r²SCAN+rVV10": 3.07, "CCSD(T) on a cluster": 2.99, "HSE06-D3(BJ)": 3.02, "rev-vdW-DF2": 2.82, "RPBE": 2.5, "ωB97M-V on a cluster": 3.12}, {"member": "with one As atom in the nearest like top site that isn't bonded to the site", "note": "Its own record lists a doubt.", "r²SCAN+rVV10": 3.05, "HSE06-D3(BJ)": 3.0, "rev-vdW-DF2": 2.8, "RPBE": 2.52}, {"member": "with one As atom just under the site", "note": "Its own record lists a doubt. The program warned of one of its states in HSE06-D3(BJ).", "r²SCAN+rVV10": 2.17, "HSE06-D3(BJ)": 2.11, "rev-vdW-DF2": 2.02, "RPBE": 1.93}, {"member": "with one C atom in the nearest like top site that isn't bonded to the site", "note": "Its own record lists a doubt.", "r²SCAN+rVV10": 3.03, "CCSD(T) on a cluster": 2.93, "HSE06-D3(BJ)": 2.98, "rev-vdW-DF2": 2.79, "RPBE": 2.5, "ωB97M-V on a cluster": 3.1}, {"member": "with one C atom just under the site", "note": "No saddle was found.", "r²SCAN+rVV10": 3.16, "CCSD(T) on a cluster": 3.14, "HSE06-D3(BJ)": 3.16, "rev-vdW-DF2": 2.9, "RPBE": 2.49, "ωB97M-V on a cluster": 3.24}, {"member": "with one Ga atom in the nearest like top site that isn't bonded to the site", "note": "Its own record lists a doubt.", "r²SCAN+rVV10": 3.03, "HSE06-D3(BJ)": 2.99, "rev-vdW-DF2": 2.77, "RPBE": 2.51}, {"member": "with one Ga atom just under the site", "r²SCAN+rVV10": 2.33, "HSE06-D3(BJ)": 2.14, "rev-vdW-DF2": 2.26, "RPBE": 2.19}, {"member": "with one Ge atom in the nearest like top site that isn't bonded to the site", "note": "No saddle was found. Its own record lists a doubt.", "r²SCAN+rVV10": 3.07, "CCSD(T) on a cluster": 2.99, "HSE06-D3(BJ)": 3.02, "rev-vdW-DF2": 2.82, "RPBE": 2.5, "ωB97M-V on a cluster": 3.12}, {"member": "with one Ge atom just under the site", "note": "No saddle was found.", "r²SCAN+rVV10": 3.07, "CCSD(T) on a cluster": 3.04, "HSE06-D3(BJ)": 3.01, "rev-vdW-DF2": 2.8, "RPBE": 2.49, "ωB97M-V": 3.17}, {"member": "with one P atom in the nearest like top site that isn't bonded to the site", "note": "No saddle was found. Its own record lists a doubt. In one of its states a bare dimer is flat, and the methods disagree on what that costs.", "r²SCAN+rVV10": 3.04, "HSE06-D3(BJ)": 2.99, "rev-vdW-DF2": 2.79, "RPBE": 2.65}, {"member": "with one P atom just under the site", "note": "The program warned of one of its states in HSE06-D3(BJ).", "r²SCAN+rVV10": 2.17, "HSE06-D3(BJ)": 2.16, "rev-vdW-DF2": 1.99, "RPBE": 1.85}, {"member": "with one Sb atom in the nearest like top site that isn't bonded to the site", "note": "Its own record lists a doubt.", "r²SCAN+rVV10": 3.07, "HSE06-D3(BJ)": 3.03, "rev-vdW-DF2": 2.82, "RPBE": 2.54}, {"member": "with one Sb atom just under the site", "r²SCAN+rVV10": 2.07, "HSE06-D3(BJ)": 2.0, "rev-vdW-DF2": 1.94, "RPBE": 1.93}, {"member": "with one Sn atom in the nearest like top site that isn't bonded to the site", "note": "No saddle was found.", "r²SCAN+rVV10": 3.07, "HSE06-D3(BJ)": 3.03, "rev-vdW-DF2": 2.81, "RPBE": 2.48}, {"member": "with one Sn atom just under the site", "note": "No saddle was found.", "r²SCAN+rVV10": 2.97, "HSE06-D3(BJ)": 2.93, "rev-vdW-DF2": 2.71, "RPBE": 2.39}], "agreement": {"margin": 0.03, "all methods but CCSD(T) on a cluster and RPBE and ωB97M-V on a cluster": {"on_each_member's_sign": {"agree": 15, "disagree": 0}, "on_each_pair's_order": {"agree": 68, "disagree": 0, "too_close_to_tell": 37}}, "all methods": {"on_each_member's_sign": {"agree": 15, "disagree": 0}, "on_each_pair's_order": {"agree": 55, "disagree": 6, "too_close_to_tell": 44}}, "HSE06-D3(BJ) against r²SCAN+rVV10": {"on_each_member's_sign": {"agree": 15, "disagree": 0}, "on_each_pair's_order": {"agree": 72, "disagree": 0, "too_close_to_tell": 33}, "mean_difference": -0.0533, "mean_absolute_difference_as_percent_of_the_mean_size": 1.9, "mean_absolute_difference_in_changes_between_members_as_percent_of_their_mean_size": 9.2}, "rev-vdW-DF2 against r²SCAN+rVV10": {"on_each_member's_sign": {"agree": 15, "disagree": 0}, "on_each_pair's_order": {"agree": 72, "disagree": 0, "too_close_to_tell": 33}, "mean_difference": -0.222, "mean_absolute_difference_as_percent_of_the_mean_size": 7.9, "mean_absolute_difference_in_changes_between_members_as_percent_of_their_mean_size": 14.9}, "RPBE against r²SCAN+rVV10": {"on_each_member's_sign": {"agree": 15, "disagree": 0}, "on_each_pair's_order": {"agree": 58, "disagree": 3, "too_close_to_tell": 44}, "mean_difference": -0.46, "mean_absolute_difference_as_percent_of_the_mean_size": 16.3, "mean_absolute_difference_in_changes_between_members_as_percent_of_their_mean_size": 46.9}, "CCSD(T) on a cluster against r²SCAN+rVV10": {"on_each_member's_sign": {"agree": 5, "disagree": 0}, "on_each_pair's_order": {"agree": 7, "disagree": 0, "too_close_to_tell": 3}, "mean_difference": -0.062, "mean_absolute_difference_as_percent_of_the_mean_size": 2.0, "mean_absolute_difference_in_changes_between_members_as_percent_of_their_mean_size": 80.8}, "ωB97M-V on a cluster against r²SCAN+rVV10": {"on_each_member's_sign": {"agree": 4, "disagree": 0}, "on_each_pair's_order": {"agree": 3, "disagree": 0, "too_close_to_tell": 3}, "mean_difference": 0.0625, "mean_absolute_difference_as_percent_of_the_mean_size": 2.0, "mean_absolute_difference_in_changes_between_members_as_percent_of_their_mean_size": 28.2}}}, {"quantity": "the reaction energy, in eV", "methods_and_checks": [{"for": ["none", "with one C atom in the nearest like top site that isn't bonded to the site", "with one C atom just under the site", "with one Ge atom in the nearest like top site that isn't bonded to the site", "with one Ge atom just under the site"], "about": "Plane-wave PAW DFT on slabs in the DFT code, with no zero-point terms. A learned potential proposed the structures, r²SCAN+rVV10 converged them, and any other method is a single point on those. This sort of step missed our check against measurements. Against 6 measured barriers to the desorption of H₂ from Si, Ge and diamond, and of HCl and HBr from Ge, with zero-point terms added and the lowest of our mechanisms for each, r²SCAN+rVV10 was off by 0.33 eV on average (15% of their mean size), and too high in 4. On the same structures the error was 0.34 eV (15%) in HSE06-D3(BJ), 0.43 eV (19%) in rev-vdW-DF2, 0.49 eV (21%) in RPBE. Of 8 differences over 0.3 eV between those cases, r²SCAN+rVV10 had the right sign in 8, and was off by 0.63 eV (39%) on average. Most of the references rest on desorption peaks with an assumed prefactor, and are uncertain by about 15%. The largest misses, on diamond, are each for one mechanism. RPBE has no dispersion term, so can put a state that dispersion binds, as it does a large adsorbed molecule, far too high. The methods' agreement is therefore also counted without it. A value “on a cluster” is a hybrid's on the slab, corrected to the named method on a cluster that is cut from it, and so isn't independent of that hybrid's."}, {"for": ["with one As atom in the nearest like top site that isn't bonded to the site", "with one As atom just under the site", "with one Ga atom in the nearest like top site that isn't bonded to the site", "with one Ga atom just under the site", "with one P atom in the nearest like top site that isn't bonded to the site", "with one P atom just under the site", "with one Sb atom in the nearest like top site that isn't bonded to the site", "with one Sb atom just under the site", "with one Sn atom in the nearest like top site that isn't bonded to the site", "with one Sn atom just under the site"], "about": "Plane-wave PAW DFT on slabs in the DFT code, with no zero-point terms. A learned potential proposed the structures, r²SCAN+rVV10 converged them, and any other method is a single point on those. This sort of step missed our check against measurements. Against 6 measured barriers to the desorption of H₂ from Si, Ge and diamond, and of HCl and HBr from Ge, with zero-point terms added and the lowest of our mechanisms for each, r²SCAN+rVV10 was off by 0.33 eV on average (15% of their mean size), and too high in 4. On the same structures the error was 0.34 eV (15%) in HSE06-D3(BJ), 0.43 eV (19%) in rev-vdW-DF2, 0.49 eV (21%) in RPBE. Of 8 differences over 0.3 eV between those cases, r²SCAN+rVV10 had the right sign in 8, and was off by 0.63 eV (39%) on average. Most of the references rest on desorption peaks with an assumed prefactor, and are uncertain by about 15%. The largest misses, on diamond, are each for one mechanism. RPBE has no dispersion term, so can put a state that dispersion binds, as it does a large adsorbed molecule, far too high. The methods' agreement is therefore also counted without it."}], "members": [{"member": "none", "r²SCAN+rVV10": 3.07, "CCSD(T) on a cluster": 2.99, "HSE06-D3(BJ)": 3.02, "rev-vdW-DF2": 2.82, "RPBE": 2.5, "ωB97M-V on a cluster": 3.12}, {"member": "with one As atom in the nearest like top site that isn't bonded to the site", "note": "Its own record lists a doubt.", "r²SCAN+rVV10": 3.05, "HSE06-D3(BJ)": 3.0, "rev-vdW-DF2": 2.8, "RPBE": 2.49}, {"member": "with one As atom just under the site", "note": "Its own record lists a doubt. The program warned of one of its states in HSE06-D3(BJ).", "r²SCAN+rVV10": 2.17, "HSE06-D3(BJ)": 2.06, "rev-vdW-DF2": 2.02, "RPBE": 1.64}, {"member": "with one C atom in the nearest like top site that isn't bonded to the site", "note": "Its own record lists a doubt.", "r²SCAN+rVV10": 3.03, "CCSD(T) on a cluster": 2.93, "HSE06-D3(BJ)": 2.98, "rev-vdW-DF2": 2.79, "RPBE": 2.5, "ωB97M-V on a cluster": 3.1}, {"member": "with one C atom just under the site", "r²SCAN+rVV10": 3.16, "CCSD(T) on a cluster": 3.14, "HSE06-D3(BJ)": 3.16, "rev-vdW-DF2": 2.9, "RPBE": 2.49, "ωB97M-V on a cluster": 3.24}, {"member": "with one Ga atom in the nearest like top site that isn't bonded to the site", "note": "Its own record lists a doubt.", "r²SCAN+rVV10": 3.03, "HSE06-D3(BJ)": 2.99, "rev-vdW-DF2": 2.77, "RPBE": 2.46}, {"member": "with one Ga atom just under the site", "r²SCAN+rVV10": 2.33, "HSE06-D3(BJ)": 2.14, "rev-vdW-DF2": 2.26, "RPBE": 1.97}, {"member": "with one Ge atom in the nearest like top site that isn't bonded to the site", "note": "Its own record lists a doubt.", "r²SCAN+rVV10": 3.07, "CCSD(T) on a cluster": 2.99, "HSE06-D3(BJ)": 3.02, "rev-vdW-DF2": 2.82, "RPBE": 2.5, "ωB97M-V on a cluster": 3.12}, {"member": "with one Ge atom just under the site", "r²SCAN+rVV10": 3.07, "CCSD(T) on a cluster": 3.04, "HSE06-D3(BJ)": 3.01, "rev-vdW-DF2": 2.8, "RPBE": 2.49, "ωB97M-V": 3.17}, {"member": "with one P atom in the nearest like top site that isn't bonded to the site", "note": "Its own record lists a doubt. In one of its states a bare dimer is flat, and the methods disagree on what that costs.", "r²SCAN+rVV10": 3.04, "HSE06-D3(BJ)": 2.99, "rev-vdW-DF2": 2.79, "RPBE": 2.49}, {"member": "with one P atom just under the site", "note": "The program warned of one of its states in HSE06-D3(BJ).", "r²SCAN+rVV10": 2.17, "HSE06-D3(BJ)": 2.12, "rev-vdW-DF2": 1.99, "RPBE": 1.58}, {"member": "with one Sb atom in the nearest like top site that isn't bonded to the site", "note": "Its own record lists a doubt.", "r²SCAN+rVV10": 3.07, "HSE06-D3(BJ)": 3.03, "rev-vdW-DF2": 2.82, "RPBE": 2.49}, {"member": "with one Sb atom just under the site", "r²SCAN+rVV10": 2.07, "HSE06-D3(BJ)": 1.92, "rev-vdW-DF2": 1.94, "RPBE": 1.58}, {"member": "with one Sn atom in the nearest like top site that isn't bonded to the site", "r²SCAN+rVV10": 3.07, "HSE06-D3(BJ)": 3.03, "rev-vdW-DF2": 2.81, "RPBE": 2.48}, {"member": "with one Sn atom just under the site", "r²SCAN+rVV10": 2.97, "HSE06-D3(BJ)": 2.93, "rev-vdW-DF2": 2.71, "RPBE": 2.39}], "agreement": {"margin": 0.03, "all methods but CCSD(T) on a cluster and RPBE and ωB97M-V on a cluster": {"on_each_member's_sign": {"agree": 15, "disagree": 0}, "on_each_pair's_order": {"agree": 69, "disagree": 0, "too_close_to_tell": 36}}, "all methods": {"on_each_member's_sign": {"agree": 15, "disagree": 0}, "on_each_pair's_order": {"agree": 57, "disagree": 1, "too_close_to_tell": 47}}, "HSE06-D3(BJ) against r²SCAN+rVV10": {"on_each_member's_sign": {"agree": 15, "disagree": 0}, "on_each_pair's_order": {"agree": 73, "disagree": 0, "too_close_to_tell": 32}, "mean_difference": -0.0647, "mean_absolute_difference_as_percent_of_the_mean_size": 2.3, "mean_absolute_difference_in_changes_between_members_as_percent_of_their_mean_size": 11.7}, "rev-vdW-DF2 against r²SCAN+rVV10": {"on_each_member's_sign": {"agree": 15, "disagree": 0}, "on_each_pair's_order": {"agree": 72, "disagree": 0, "too_close_to_tell": 33}, "mean_difference": -0.222, "mean_absolute_difference_as_percent_of_the_mean_size": 7.9, "mean_absolute_difference_in_changes_between_members_as_percent_of_their_mean_size": 14.9}, "RPBE against r²SCAN+rVV10": {"on_each_member's_sign": {"agree": 15, "disagree": 0}, "on_each_pair's_order": {"agree": 60, "disagree": 0, "too_close_to_tell": 45}, "mean_difference": -0.555, "mean_absolute_difference_as_percent_of_the_mean_size": 19.6, "mean_absolute_difference_in_changes_between_members_as_percent_of_their_mean_size": 16.3}, "CCSD(T) on a cluster against r²SCAN+rVV10": {"on_each_member's_sign": {"agree": 5, "disagree": 0}, "on_each_pair's_order": {"agree": 7, "disagree": 0, "too_close_to_tell": 3}, "mean_difference": -0.062, "mean_absolute_difference_as_percent_of_the_mean_size": 2.0, "mean_absolute_difference_in_changes_between_members_as_percent_of_their_mean_size": 80.8}, "ωB97M-V on a cluster against r²SCAN+rVV10": {"on_each_member's_sign": {"agree": 4, "disagree": 0}, "on_each_pair's_order": {"agree": 3, "disagree": 0, "too_close_to_tell": 3}, "mean_difference": 0.0625, "mean_absolute_difference_as_percent_of_the_mean_size": 2.0, "mean_absolute_difference_in_changes_between_members_as_percent_of_their_mean_size": 28.2}}}]}